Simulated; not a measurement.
{"formula": "Sr2GdCu2RuO8", "space_group": "P4/mbm", "property": "magnetic ground state among collinear orders", "method": {"name": "r²SCAN+U (U = 3 eV on Cu)", "program": "dft", "known_error": "It can choose the wrong order, or give one to a crystal that really has none, and on three antiferromagnets of divalent Cu in our tests, r²SCAN with a U made the strongest coupling 1.3 to 1.9 times the measured one. Its competing phases and elements may have used one too. Put on one zero, their energies agreed within 0.13 meV per atom in nine of ten, but about one magnetic run in fifty ended in another state."}, "notes": ["The moments are spins alone, and a site's is that within a sphere whose radius is about 0.4 of its atom's shortest bond. That holds only a third to three quarters of a 4d or 5d ion's spin.", "A label such as O1 counts that element's sites, in the structure's order."], "caution": "Some of these results are doubtful; see the notes after them.", "values": {"magnetic_order": "antiferromagnetic", "kind_of_order_is_decided_in_this_method": false, "net_moment_μB_per_formula_unit": 0.0, "site_moments_μB": {"Gd": [6.89, -6.89], "Cu": [0.59, -0.59], "Ru": [1.46, -1.46], "O1": [0.17, -0.17]}, "list_of_orders": [{"order": "spins opposed in all of the Cu–Cu pairs at 3.39 Å, all at 3.84 Å, none of the Ru–Ru pairs at 3.84 Å, half of the Cu–Ru pairs at 4.11 Å and all of the Gd–Gd pairs at 3.84 Å", "energy_meV_per_magnetic_atom": -64}, {"order": "spins opposed in all of the Cu–Cu pairs at 3.39 Å, all at 3.84 Å, none of the Ru–Ru pairs at 3.84 Å, half of the Cu–Ru pairs at 4.11 Å and none of the Gd–Gd pairs at 3.84 Å", "energy_meV_per_magnetic_atom": -63}, {"order": "spins opposed in none of the Cu–Cu pairs at 3.39 Å, all at 3.84 Å, none of the Ru–Ru pairs at 3.84 Å, half of the Cu–Ru pairs at 4.11 Å and all of the Gd–Gd pairs at 3.84 Å", "energy_meV_per_magnetic_atom": -62}, {"order": "the ground state's order (spins opposed in all of the Cu–Cu pairs at 3.39 Å, all at 3.84 Å, all of the Ru–Ru pairs at 3.84 Å, half of the Cu–Ru pairs at 4.11 Å and all of the Gd–Gd pairs at 3.84 Å)", "energy_meV_per_magnetic_atom": -60}, {"order": "spins opposed in all of the Cu–Cu pairs at 3.39 Å, all at 3.84 Å, all of the Ru–Ru pairs at 3.84 Å, all of the Cu–Ru pairs at 4.11 Å and all of the Gd–Gd pairs at 3.84 Å", "energy_meV_per_magnetic_atom": -60}, {"order": "Cu and Ru opposed to Gd", "energy_meV_per_magnetic_atom": -4.2}, {"order": "Cu opposed to Gd and Ru (spins opposed in none of the Cu–Cu pairs at 3.39 Å, none at 3.84 Å, none of the Ru–Ru pairs at 3.84 Å, all of the Cu–Ru pairs at 4.11 Å and none of the Gd–Gd pairs at 3.84 Å)", "energy_meV_per_magnetic_atom": -3.9}, {"order": "parallel spins", "energy_meV_per_magnetic_atom": 0}, {"order": "Gd and Cu opposed to Ru (spins opposed in none of the Cu–Cu pairs at 3.39 Å, none at 3.84 Å, none of the Ru–Ru pairs at 3.84 Å, all of the Cu–Ru pairs at 4.11 Å and none of the Gd–Gd pairs at 3.84 Å)", "energy_meV_per_magnetic_atom": 0.2}]}, "structure": {"cell": {"a": 5.419, "c": 11.597}, "sites": [["Sr", "4f", 0, 0.5, 0.1945], ["Gd", "2c", 0, 0.5, 0.5], ["Cu", "4e", 0, 0, 0.3578], ["Ru", "2a", 0, 0, 0], ["O", "4e", 0, 0, 0.1662], ["O", "4g", 0.1902, 0.6902, 0], ["O", "8k", 0.2507, 0.7507, 0.3723]], "relaxed_in": "r²SCAN+U (U = 3 eV on Cu)", "starting_structure": "a calculated one from the Materials Project"}, "measured": ["The measured magnetic order of its Ru atoms is antiferromagnetic, with canted moments, by neutron diffraction and magnetisation, at low temperature (quoted by Boris et al., arXiv:cond-mat/0012510, 2000).", "A real order can be non-collinear, or repeat over a longer distance than any of the few arrangements that are calculated."], "ground_state": {"method": "r²SCAN+U", "program": "dft", "energy_above_hull_meV_per_atom": 15}, "notes_on_the_results": {"notes": ["By their coarse meshes of k-points, the list's energies can be several meV off.", "Learned potentials relaxed some other structures of this formula and put them higher, and DFT didn't calculate them, so one may still be lower.", "The magnetic order is undecided, since the lowest states are too close to rank with confidence. One of them has a net moment of 4.1 μB per formula unit, and the values are for another. Cu and Ru spins are opposed in all of the Cu–Cu pairs at 3.30 Å and in all at 3.83 Å. Gd spins are opposed in all of the Gd–Gd pairs at 3.83 Å and in none at 5.42 Å. The pairs of Cu and Ru spins that O bridges at over 140° are Cu–O–Cu at 3.83 Å (170°), all opposed; Ru–O–Ru at 3.83 Å (153°), all opposed; and Cu–O–Ru at 4.15 Å (180°), half opposed.", "No state is clearly lower than this one, of those found from 50 collinear starts. The list's distances and energies, per Gd or Cu or Ru atom, are from rougher runs with fewer k-points, on the structure relaxed from parallel spins. With the two compared states relaxed and with the full k-points, this state lies 68 meV per Gd or Cu or Ru atom below parallel spins. The order that is lowest in the list ends 1.2 meV per Gd or Cu or Ru atom above this one. The list leaves out further states, from −62 up.", "The electrons with a U may settle in several states, and this is the lowest that a search found in this cell.", "The crystal comes out as a metal with its U, which suits insulators: a U favours moments, and an order of charges or orbitals that would open a gap can be missed.", "The ground state leaves out spin–orbit coupling, which is strong on Ru, and can change or remove the moments, and with them the order and any gap."]}}